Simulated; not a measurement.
{"formula": "ScB9N", "space_group": "R-3m", "property": "relaxed structure and formation energy", "method": {"name": "r²SCAN", "program": "dft", "known_error": "On alloys and other crystals with few anions or none in our tests, it missed measured formation enthalpies by 0.05 eV per atom and volumes by 1.5% on average. Its competing phases and elements may have used one too. Put on one zero, their energies agreed within 0.13 meV per atom in nine of ten, but about one magnetic run in fifty ended in another state."}, "notes": ["A learned potential took the relaxation's first steps, and DFT finished it. No distortion of lower symmetry was looked for, except any that an order of spins or orbitals brings, so the crystal may be unstable against one.", "The hull is built from a list of measured and predicted phases of these elements, in the same method. Most of those were relaxed by a learned potential and then loosely by DFT, which in a few left the potential's cell as it was.", "In our tests the cohesive energies of 22 transition metals missed by 0.4 eV per atom on average, and a compound carries its elements' errors in proportion.", "The states at the Fermi level are averaged over about 0.1 eV.", "A label such as B1 counts that element's sites, in the structure's order.", "Our list of phases has no other structure of this formula, so none was compared."], "values": {"formation_energy_eV_per_atom": -0.551, "energy_above_hull_meV_per_atom": 0, "cohesive_energy_eV_per_atom": 6.42, "band_gap_eV": 0.0, "states_at_fermi_level_per_eV_per_atom": 0.08, "unenhanced_sommerfeld_coefficient_mJ_per_K2_per_mol_of_atoms": 0.2, "density_g_per_cm3": 2.99, "volume_Å3_per_atom": 7.9, "magnetic_order": "none", "dimensions_of_bonding": 3, "is_polar": false, "nearest_neighbours_Å": {"B–N": 1.51, "B–B": 1.7, "Sc–N": 2.18}, "neighbours": {"Sc": "1 N at 2.18 Å and 15 B at 2.50 to 2.87 Å [6 more B at 3.11 Å]", "B1": "6 B at 1.70 to 1.81 Å", "B2": "5 B (1 at 1.70, 2 at 1.75 and 2 at 1.78 Å) and 3 Sc (1 at 2.50 and 2 at 2.78 Å)", "B3": "1 N at 1.51 Å and 5 B (2 at 1.78, 1 at 1.80 and 2 at 1.81 Å)", "N": "3 B at 1.51 Å and 1 Sc at 2.18 Å"}, "shortest_distances_of_other_pairs_Å": {"Sc–Sc": 3.38}, "lowest_mixture_of_other_formulas": [{"formula": "ScB12", "space_group": "Fm-3m", "share_of_atoms": 0.709, "formation_energy_eV_per_atom": -0.227, "structure_is_from": "the Materials Project"}, {"formula": "BN", "space_group": "P6_3/mmc", "share_of_atoms": 0.182, "formation_energy_eV_per_atom": -1.379, "structure_is_from": "the Materials Project"}, {"formula": "ScB2", "space_group": "P6/mmm", "share_of_atoms": 0.109, "formation_energy_eV_per_atom": -0.903, "structure_is_from": "the Materials Project"}], "energy_above_that_mixture_meV_per_atom": -41}, "structure": {"cell": {"a": 5.455, "c": 20.23}, "sites": [["Sc", "6c", 0, 0, 0.1967], ["B", "18h", 0.1081, 0.8919, 0.0678], ["B", "18h", 0.1086, 0.8914, 0.5351], ["B", "18h", 0.1565, 0.8435, 0.6816], ["N", "6c", 0, 0, 0.3043]], "relaxed_in": "r²SCAN", "before_relaxation": {"source": "a guess, made by putting other elements into another crystal's structure, and relaxing or resizing it with learned potentials", "space_group": "R-3m", "cell": {"a": 5.463, "c": 20.267}, "sites": [["Sc", "6c", 0, 0, 0.1952], ["B", "18h", 0.1078, 0.8922, 0.0677], ["B", "18h", 0.1076, 0.8924, 0.5357], ["B", "18h", 0.1568, 0.8432, 0.6818], ["N", "6c", 0, 0, 0.3026]]}}, "notes_on_the_results": {"notes": ["The formation energy is relative to hcp Sc (ferromagnetic in r²SCAN, unlike the real metal; the moments lower it by about 40 meV per atom), α-rhombohedral B and N₂ molecules.", "The relaxed crystal is itself among the listed phases, one built by analogy with a form of MgB₉N.", "No moments survive from a start with parallel spins."]}, "run_times": {"relaxation_and_ground_state": ["The learned potential PET-MAD, first guess at the structure, which DFT may not use (22 atoms): 10 s on 4 vCPUs (Intel Xeon).", "r²SCAN single point, 2 runs (22 atoms): 9 s (196 k-points, light settings) and 13 s (108 k-points, spin-polarised) on 4 vCPUs (AMD EPYC).", "r²SCAN single point, 2 runs (22 atoms): 6 s (675 k-points) and 6 s (196 k-points, spin-polarised, light settings) on 16 vCPUs (AMD EPYC).", "r²SCAN relaxation (22 atoms, 245 k-points, 6 steps): 7 s on 16 vCPUs (AMD EPYC).", "r²SCAN single point with band energies (22 atoms, 245 k-points, bands at 154 k-points): 6 s on 16 vCPUs (AMD EPYC).", "Together these used 8.8 vCPU-minutes."]}}